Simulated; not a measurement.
{"material": "amorphous B₅₆Al₂₃Na₂₁ oxide", "family": "silicate glasses and oxynitrides", "design": {"base": "B", "second": "Na", "second_percent": 21, "third": "Al", "third_percent": 23, "fourth": null, "fourth_percent": 0, "nitrogen": 0}, "nominal_atomic_percent": {"Al": 10.04, "B": 24.45, "Na": 9.17, "O": 56.33}, "method": "One cell of this glass, which learned potentials quenched from the melt and DFT then relaxed. One cell's values scatter about the glass's. Springs kept the hot anions from pairing. So fast a quench leaves more disorder than a real glass has, and the composition may really crystallise or unmix. VASP then calculated the cells in r²SCAN+rVV10 at one k-point, without spin. A cell counts as relaxed if no force is over 0.15 eV/Å. A learned potential proposes how the ions follow a strain or a field, and directions in which it slides are pinned. That can leave one cell's modulus a fifth too high. The moduli are Voigt's averages, an upper bound. Neighbours are counted within 1.32 times the cation's usual distance to its three nearest anions, and their means are over the cations. The mean bond length averages each kind of bond's median. The formation energy is from the elements' crystals and molecules, whose runs had their own cutoff and k-meshes, with no correction. The electrons' responses are plain r²SCAN's. The spectrum is of independent electrons on a finer mesh, with the empty bands raised by HSE06's shift. Tauc's line is fitted where α is 30,000 to 200,000 per cm, and no gap is given where it ends well below the cells' lowest transitions. The index is at 633 nm, from ε∞ in a finite field, with that spectrum's dispersion.", "check_against_measurements": {"summary": "Against measurements on dense films and bulk glasses of oxides and oxynitrides, this method's mean error, and its root-mean-square error in a change, were: density 1% low and 5% (45 cases); Young's modulus 18% low and 21% (29 cases); index 1% high and 3% (34 cases); dielectric constant κ 3% low and 37% (76 cases); Tauc gap 13% low and 23% (31 cases, and 1 with no value). Over amorphous materials of all sorts, they were 1% high and 2% for 50 bond lengths, and 1% high and 13% for 53 coordination numbers. No formation energy or thermal conductivity was compared.", "properties": {"density": {"bar": "met", "least_change_taken_as_resolved": "12%"}, "Young's modulus": {"bar": "missed, with an error in a change of 21% (23% among films), against a bar of 11% and 64% for predicting no change", "least_change_taken_as_resolved": "26%"}, "refractive index": {"bar": "missed, with an error in a change of 4.1% among films, against a bar of 3.5% and 19% for predicting no change", "least_change_taken_as_resolved": "7%"}, "dielectric constant κ": {"bar": "missed, with an error in a change of 37% (45% among films), against a bar of 15% and 90% for predicting no change", "least_change_taken_as_resolved": "57%"}, "Tauc gap": {"bar": "missed, with an error in a change of 23%, against a bar of 9% and 39% for predicting no change", "least_change_taken_as_resolved": "26%"}, "mean bond length": {"bar": "missed, with an error in a change of 2.7% among films, against a bar of 2% and 22% for predicting no change", "least_change_taken_as_resolved": "4%"}, "mean coordination number": {"bar": "missed, with an error in a change of 13% (15% among films), against a bar of 10% and 69% for predicting no change", "least_change_taken_as_resolved": "17%"}}}, "atoms_in_the_cell": {"Al": 10, "B": 24, "Na": 10, "O": 56}, "density_g_per_cm3": 2.197, "youngs_modulus_gpa": 31.287, "mean_coordination": 3.955, "mean_bond_length_angstrom": 1.822, "formation_energy_ev_per_atom": -2.677, "static_dielectric_constant": 5.298, "refractive_index": 1.489, "tauc_gap_ev": 6.907, "bulk_modulus_gpa": 26.954, "shear_modulus_gpa": 11.973, "electronic_dielectric_constant": 2.192, "hse06_gap_between_levels_at_gamma_ev": 6.286, "failures": [], "structure_from_the_learned_potential": {"cubic_cell_side_angstrom": 10.804, "positions_angstrom": {"Al": [[5.161, 2.381, 3.375], [9.983, 0.822, 8.122], [10.058, 8.84, 9.05], [7.994, 2.478, 2.13], [2.367, 1.562, 8.338], [0.166, 3.709, 8.385], [9.879, 7.872, 4.168], [0.974, 3.07, 3.855], [6.271, 0.117, 1.419], [3.496, 6.317, 5.658]], "B": [[6.841, 4.699, 3.169], [2.8, 7.417, 1.712], [8.169, 5.923, 5.577], [3.814, 3.448, 10.416], [10.433, 9.469, 6.379], [10.154, 0.931, 3.074], [9.77, 4.193, 5.639], [6.083, 6.43, 4.622], [2.738, 3.967, 8.752], [1.572, 6.727, 3.697], [7.145, 1.736, 7.871], [7.954, 7.284, 9.47], [1.218, 7.999, 10.681], [8.89, 9.762, 2.33], [3.745, 10.559, 6.719], [3.385, 8.312, 7.537], [2.548, 9.725, 9.589], [7.762, 5.497, 9.881], [5.641, 1.153, 6.027], [4.2, 8.781, 1.789], [5.698, 1.752, 9.994], [8.863, 3.387, 10.462], [2.847, 3.361, 1.933], [2.894, 3.585, 6.114]], "Na": [[1.046, 4.955, 0.406], [8.24, 0.158, 10.237], [0.927, 1.101, 5.749], [4.485, 5.513, 2.498], [6.948, 7.738, 1.778], [1.355, 9.809, 3.438], [3.765, 6.62, 9.818], [5.474, 4.103, 7.381], [0.454, 6.446, 6.872], [0.807, 0.636, 0.228]], "O": [[10.382, 4.228, 6.859], [0.585, 1.328, 3.525], [1.57, 4.741, 8.681], [2.597, 2.787, 9.719], [7.745, 4.236, 10.289], [8.325, 8.534, 9.342], [2.943, 3.114, 7.464], [0.383, 7.184, 3.249], [3.334, 4.088, 0.839], [1.876, 6.544, 5.018], [10.224, 10.525, 9.441], [3.972, 4.461, 9.32], [5.755, 4.006, 3.606], [6.402, 1.623, 2.328], [2.583, 6.504, 2.773], [2.687, 0.559, 6.885], [3.169, 8.707, 8.865], [10.697, 9.127, 5.089], [1.702, 9.304, 10.593], [0.085, 7.663, 10.054], [3.598, 2.477, 2.626], [5.05, 0.168, 6.786], [10.037, 3.706, 9.865], [0.561, 1.952, 8.156], [7.883, 10.201, 1.524], [8.377, 6.117, 8.787], [8.402, 1.544, 8.323], [2.071, 3.003, 5.231], [7.831, 4.184, 2.442], [10.115, 10.482, 2.413], [4.293, 7.474, 1.278], [10.08, 10.768, 6.626], [6.126, 0.583, 10.542], [6.827, 6.308, 5.762], [3.536, 9.201, 6.523], [5.103, 1.529, 4.869], [4.804, 6.812, 4.604], [4.864, 2.554, 10.684], [9.048, 1.652, 3.21], [3.747, 4.606, 5.882], [7.179, 6.645, 10.491], [10.381, 3.869, 4.494], [8.418, 4.59, 5.642], [9.138, 6.825, 5.332], [6.122, 2.141, 8.722], [6.807, 1.717, 6.537], [8.702, 2.339, 0.508], [1.562, 3.66, 2.318], [6.749, 6.098, 3.403], [8.768, 8.596, 3.001], [1.944, 7.092, 0.587], [2.679, 0.234, 9.461], [3.454, 6.99, 7.299], [5.184, 9.67, 1.898], [10.562, 8.559, 7.401], [2.878, 8.854, 2.171]]}}, "structure_relaxed_by_dft": {"cubic_cell_side_angstrom": 10.775, "positions_angstrom": {"Al": [[5.173, 2.407, 3.393], [9.95, 0.827, 8.135], [10.051, 8.825, 9.07], [7.979, 2.484, 2.108], [2.348, 1.567, 8.294], [0.145, 3.711, 8.345], [9.84, 7.824, 4.169], [0.968, 3.046, 3.784], [6.241, 0.122, 1.439], [3.521, 6.314, 5.654]], "B": [[6.89, 4.701, 3.186], [2.816, 7.352, 1.759], [8.138, 5.884, 5.575], [3.8, 3.479, 10.353], [10.39, 9.436, 6.393], [10.134, 0.894, 3.036], [9.72, 4.142, 5.586], [6.081, 6.437, 4.621], [2.728, 3.985, 8.682], [1.576, 6.691, 3.728], [7.109, 1.709, 7.846], [7.914, 7.286, 9.404], [1.26, 7.985, 10.692], [8.854, 9.698, 2.323], [3.654, 10.519, 6.682], [3.421, 8.269, 7.54], [2.608, 9.703, 9.568], [7.701, 5.489, 9.775], [5.587, 1.115, 6.009], [4.19, 8.745, 1.863], [5.66, 1.748, 9.971], [8.808, 3.388, 10.395], [2.836, 3.414, 1.882], [2.892, 3.581, 6.044]], "Na": [[0.991, 4.974, 0.366], [8.2, 0.136, 10.22], [0.824, 1.2, 5.753], [4.501, 5.443, 2.528], [6.906, 7.709, 1.738], [1.358, 9.762, 3.526], [3.962, 6.63, 9.86], [5.429, 4.069, 7.347], [0.414, 6.411, 6.869], [0.859, 0.627, 0.258]], "O": [[10.32, 4.183, 6.813], [0.598, 1.294, 3.491], [1.55, 4.75, 8.6], [2.586, 2.804, 9.662], [7.679, 4.233, 10.199], [8.305, 8.536, 9.345], [2.934, 3.109, 7.398], [0.393, 7.152, 3.268], [3.313, 4.149, 0.787], [1.885, 6.551, 5.057], [10.208, 10.512, 9.457], [3.972, 4.478, 9.242], [5.834, 3.992, 3.675], [6.388, 1.639, 2.328], [2.585, 6.419, 2.805], [2.605, 0.566, 6.826], [3.245, 8.671, 8.871], [10.621, 9.091, 5.096], [1.762, 9.287, 10.578], [0.097, 7.668, 10.103], [3.636, 2.617, 2.624], [4.968, 0.145, 6.769], [9.989, 3.732, 9.822], [0.547, 1.958, 8.137], [7.841, 10.151, 1.525], [8.434, 6.127, 8.762], [8.367, 1.55, 8.318], [2.066, 3.013, 5.155], [7.85, 4.197, 2.407], [10.091, 10.403, 2.401], [4.324, 7.433, 1.351], [10.034, 10.736, 6.646], [6.081, 0.58, 10.53], [6.803, 6.29, 5.778], [3.437, 9.159, 6.509], [5.051, 1.507, 4.851], [4.806, 6.836, 4.584], [4.839, 2.576, 10.651], [9.03, 1.624, 3.156], [3.758, 4.596, 5.814], [7.014, 6.625, 10.314], [10.341, 3.816, 4.445], [8.363, 4.541, 5.588], [9.126, 6.771, 5.345], [6.071, 2.111, 8.683], [6.777, 1.643, 6.511], [8.642, 2.343, 0.471], [1.519, 3.618, 2.225], [6.771, 6.103, 3.414], [8.726, 8.53, 2.994], [1.987, 7.06, 0.607], [2.726, 0.243, 9.401], [3.575, 6.952, 7.305], [5.143, 9.67, 1.94], [10.55, 8.532, 7.424], [2.863, 8.784, 2.245]]}}, "run_times": ["melt and quench on the learned potential PET-MAD-S 1.6 (with VASP's single points, to correct its pressure), 6 runs (100 to 101 atoms): 2,923 to 7,580 s each on 4 vCPUs (AMD EPYC, Intel Xeon).", "r²SCAN+rVV10 relaxation in VASP, 6 runs (100 to 101 atoms): 648 to 2,015 s each on 16 vCPUs (AMD EPYC, Intel Xeon).", "r²SCAN response to a field in VASP, 4 runs (100 to 101 atoms): 761 to 1,367 s each on 16 vCPUs (AMD EPYC, Intel Xeon).", "r²SCAN+rVV10 force constants in VASP, 4 runs (100 to 101 atoms): 742 to 1,120 s each on 16 vCPUs (AMD EPYC).", "r²SCAN+rVV10 elastic constants in VASP, 5 runs (100 to 101 atoms): 1,294 to 1,968 s each on 16 vCPUs (AMD EPYC, Intel Xeon).", "HSE06 levels in VASP, 4 runs (100 to 101 atoms): 113 to 189 s each on 16 vCPUs (AMD EPYC).", "r²SCAN optical spectrum in VASP, 4 runs (100 to 101 atoms): 393 to 718 s each on 16 vCPUs (AMD EPYC, Intel Xeon).", "r²SCAN response to a field in VASP (again, by damped steps, as the Born charges had missed their sum rule), 2 runs (101 atoms): 1,929 to 2,398 s each on 16 vCPUs (AMD EPYC).", "r²SCAN+rVV10 elastic constants in VASP, with no result: 1,851 s on 16 vCPUs (AMD EPYC)."]}